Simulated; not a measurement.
{"series": "A molecule breaks one of a surface atom's bonds (the etchant: H₂O; the proton's relay: H₂O; the surface: α-quartz SiO₂(0001) with 9.7 geminal silanols per nm²; the site: 1; the atom's end groups at first: (OH)₂; the kind of bond: one to the solid; the earlier steps' gas: H₂O)", "what_changes": "the number of earlier steps on that atom", "about": "These values are gathered from the members' own records, and the series may have further members that aren't given here. A pair of members is compared in the methods that have both. The methods disagree on it if two put it in opposite orders, each by more than any stated margin, and it's otherwise too close to tell if one is within that margin. Signs are counted likewise. A percentage is null where the mean size is within the margin. Agreement between methods doesn't show that they're right.", "quantities": [{"quantity": "the barrier from the lowest earlier minimum on the surface to the saddle, in eV"}, {"quantity": "the largest rise on the whole way from the reactants to the products, any desorption included, in eV", "methods_and_checks": ["Plane-wave PAW DFT on slabs in VASP 6.6.1, with no zero-point terms. A learned potential proposed the structures, r²SCAN+rVV10 converged them, and any other method is a single point on those. Where 17 saddles from the same search were set against experiments, mostly for small molecules on silicon and metals, r²SCAN+rVV10's energy from the gas was off by 0.38 eV on average (70% of their mean size), and too low in 16. Against seven measured activation energies of eliminations from silanes, halodisilanes and germanes in the gas, r²SCAN+rVV10 with zero-point terms was off by 0.18 eV on average (8%), and missed our mark on the changes between like reactions (0.28 eV off, or about 100% of their mean size). On those molecules ωB97M-V (7%) and CCSD(T) (5%) met our marks. The highest step of one atom's removal didn't predict the measured activation energies of eight whole etches of Si and SiO₂, and missed our mark. Three of those, all by halogens or their atoms, had a stage for which no path to a stable product was found, and the other five were off by 0.8 eV on average (about 80%). These checks, and any counts of repeated searches, are from calculations in our DFT code, another code. The quickest 26 of 28 steps that were searched afresh in both codes had the same sort of outcome, though in one a search found only a part of the path. Their r²SCAN+rVV10 barriers and other energies differed by a mean 0.018 eV (under 2%), and by at most 0.05 eV but for two reaction energies (0.13 and 0.28 eV), whose searches probably found different products. The other 2 weren't compared. RPBE has no dispersion term, so can put a state that dispersion binds, as it does a large adsorbed molecule, far too high. The methods' agreement is therefore also counted without it. A value “on a cluster” is a hybrid's on the slab, corrected to the named method on a cluster that is cut from it, and so isn't independent of that hybrid's."]}, {"quantity": "the saddle's energy from the gas, in eV"}, {"quantity": "the adsorption energy, in eV", "methods_and_checks": ["Plane-wave PAW DFT on slabs in VASP 6.6.1, with no zero-point terms. A learned potential proposed the structures, r²SCAN+rVV10 converged them, and any other method is a single point on those. Where 17 saddles from the same search were set against experiments, mostly for small molecules on silicon and metals, r²SCAN+rVV10's energy from the gas was off by 0.38 eV on average (70% of their mean size), and too low in 16. Against seven measured activation energies of eliminations from silanes, halodisilanes and germanes in the gas, r²SCAN+rVV10 with zero-point terms was off by 0.18 eV on average (8%), and missed our mark on the changes between like reactions (0.28 eV off, or about 100% of their mean size). On those molecules ωB97M-V (7%) and CCSD(T) (5%) met our marks. The highest step of one atom's removal didn't predict the measured activation energies of eight whole etches of Si and SiO₂, and missed our mark. Three of those, all by halogens or their atoms, had a stage for which no path to a stable product was found, and the other five were off by 0.8 eV on average (about 80%). These checks, and any counts of repeated searches, are from calculations in our DFT code, another code. The quickest 26 of 28 steps that were searched afresh in both codes had the same sort of outcome, though in one a search found only a part of the path. Their r²SCAN+rVV10 barriers and other energies differed by a mean 0.018 eV (under 2%), and by at most 0.05 eV but for two reaction energies (0.13 and 0.28 eV), whose searches probably found different products. The other 2 weren't compared. RPBE has no dispersion term, so can put a state that dispersion binds, as it does a large adsorbed molecule, far too high. The methods' agreement is therefore also counted without it. A value “on a cluster” is a hybrid's on the slab, corrected to the named method on a cluster that is cut from it, and so isn't independent of that hybrid's."], "agreement": {"margin": 0.03, "all methods but CCSD(T) on a cluster and RPBE and ωB97M-V on a cluster": {"on_each_pair's_order": {"agree": 1, "disagree": 0}}, "all methods": {"on_each_pair's_order": {"agree": 1, "disagree": 0}}, "HSE06-D3(BJ) against r²SCAN+rVV10": {"on_each_pair's_order": {"agree": 1, "disagree": 0}, "mean_difference": 0.07, "mean_absolute_difference_as_percent_of_the_mean_size": 5.6}, "rev-vdW-DF2 against r²SCAN+rVV10": {"on_each_pair's_order": {"agree": 1, "disagree": 0}, "mean_difference": 0.075, "mean_absolute_difference_as_percent_of_the_mean_size": 6.0}, "CCSD(T) on a cluster against r²SCAN+rVV10": {"on_each_pair's_order": {"agree": 1, "disagree": 0}, "mean_difference": 0.135, "mean_absolute_difference_as_percent_of_the_mean_size": 10.8}, "RPBE against r²SCAN+rVV10": {"on_each_pair's_order": {"agree": 1, "disagree": 0}, "mean_difference": 0.735, "mean_absolute_difference_as_percent_of_the_mean_size": 58.6}, "ωB97M-V on a cluster against r²SCAN+rVV10": {"on_each_pair's_order": {"agree": 1, "disagree": 0}, "mean_difference": 0.115, "mean_absolute_difference_as_percent_of_the_mean_size": 9.2}}}, {"quantity": "the reaction energy, in eV", "methods_and_checks": ["Plane-wave PAW DFT on slabs in VASP 6.6.1, with no zero-point terms. A learned potential proposed the structures, r²SCAN+rVV10 converged them, and any other method is a single point on those. Where 17 saddles from the same search were set against experiments, mostly for small molecules on silicon and metals, r²SCAN+rVV10's energy from the gas was off by 0.38 eV on average (70% of their mean size), and too low in 16. Against seven measured activation energies of eliminations from silanes, halodisilanes and germanes in the gas, r²SCAN+rVV10 with zero-point terms was off by 0.18 eV on average (8%), and missed our mark on the changes between like reactions (0.28 eV off, or about 100% of their mean size). On those molecules ωB97M-V (7%) and CCSD(T) (5%) met our marks. The highest step of one atom's removal didn't predict the measured activation energies of eight whole etches of Si and SiO₂, and missed our mark. Three of those, all by halogens or their atoms, had a stage for which no path to a stable product was found, and the other five were off by 0.8 eV on average (about 80%). These checks, and any counts of repeated searches, are from calculations in our DFT code, another code. The quickest 26 of 28 steps that were searched afresh in both codes had the same sort of outcome, though in one a search found only a part of the path. Their r²SCAN+rVV10 barriers and other energies differed by a mean 0.018 eV (under 2%), and by at most 0.05 eV but for two reaction energies (0.13 and 0.28 eV), whose searches probably found different products. The other 2 weren't compared. RPBE has no dispersion term, so can put a state that dispersion binds, as it does a large adsorbed molecule, far too high. The methods' agreement is therefore also counted without it. A value “on a cluster” is a hybrid's on the slab, corrected to the named method on a cluster that is cut from it, and so isn't independent of that hybrid's."], "agreement": {"margin": 0.03, "all methods but RPBE": {"on_each_pair's_order": {"agree": 1, "disagree": 0}}, "all methods": {"on_each_pair's_order": {"agree": 0, "disagree": 1}}, "HSE06-D3(BJ) against r²SCAN+rVV10": {"on_each_pair's_order": {"agree": 1, "disagree": 0}, "mean_difference": 0.05, "mean_absolute_difference_as_percent_of_the_mean_size": 21.3}, "rev-vdW-DF2 against r²SCAN+rVV10": {"on_each_pair's_order": {"agree": 1, "disagree": 0}, "mean_difference": -0.005, "mean_absolute_difference_as_percent_of_the_mean_size": 24.5}, "RPBE against r²SCAN+rVV10": {"on_each_pair's_order": {"agree": 0, "disagree": 1}, "mean_difference": -0.29, "mean_absolute_difference_as_percent_of_the_mean_size": 159.6}}}]}